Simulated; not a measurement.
{"formula": "CaPd3Si2", "space_group": "P6/mmm", "property": "relaxed structure and formation energy", "method": {"name": "r²SCAN", "program": "dft", "known_error": "On alloys and other crystals with few anions or none in our tests, it missed measured formation enthalpies by 0.05 eV per atom and volumes by 1.5% on average. Its competing phases and elements may have used any of our builds. Put on one zero, their energies agreed within 0.13 meV per atom in nine of ten, but about one magnetic run in fifty ended in another state."}, "notes": ["A learned potential took the relaxation's first steps, and DFT finished it. No distortion of lower symmetry was looked for, except any that an order of spins or orbitals brings, so the crystal may be unstable against one.", "The hull is built from a list of measured and predicted phases of these elements, in the same method. Most of those were relaxed by a learned potential and then loosely by DFT, which in a few left the potential's cell as it was.", "In our tests the cohesive energies of 22 transition metals missed by 0.4 eV per atom on average, and a compound carries its elements' errors in proportion.", "The states at the Fermi level are averaged over about 0.1 eV.", "The formation energy is relative to fcc Ca, fcc Pd (ferromagnetic in r²SCAN, unlike the real metal; the moments lower that metal by about 10 meV per Pd atom) and diamond Si."], "structure": {"cell": {"a": 5.617, "c": 3.739}, "sites": [["Ca", "1a", 0, 0, 0], ["Pd", "3g", 0.5, 0, 0.5], ["Si", "2c", "1/3", "2/3", 0]], "relaxed_in": "r²SCAN", "before_relaxation": {"source": "a calculated one from the Alexandria database", "space_group": "P6/mmm", "cell": {"a": 5.624, "c": 3.798}, "sites": [["Ca", "1a", 0, 0, 0], ["Pd", "3g", 0.5, 0, 0.5], ["Si", "2c", "1/3", "2/3", 0]]}}, "values": {"formation_energy_eV_per_atom": -0.751, "energy_above_hull_meV_per_atom": 63, "cohesive_energy_eV_per_atom": 4.7, "band_gap_eV": 0.0, "states_at_fermi_level_per_eV_per_atom": 0.45, "unenhanced_sommerfeld_coefficient_mJ_per_K2_per_mol_of_atoms": 1.06, "density_g_per_cm3": 6.75, "volume_Å3_per_atom": 17.03, "magnetic_order": "none", "dimensions_of_bonding": 3, "is_polar": false, "nearest_neighbours_Å": {"Pd–Si": 2.47, "Ca–Si": 3.24}, "neighbours": {"Ca": "6 Si at 3.24 Å, 12 Pd at 3.37 Å and 2 Ca at 3.74 Å", "Pd": "4 Si at 2.47 Å, 4 Pd at 2.81 Å and 4 Ca at 3.37 Å", "Si": "6 Pd at 2.47 Å, 3 Ca at 3.24 Å and 3 Si at 3.24 Å"}, "lowest_mixture_of_other_formulas": [{"formula": "Ca2Pd7Si4", "space_group": "Pmn2_1", "share_of_atoms": 0.722, "formation_energy_eV_per_atom": -0.803, "structure_is_by_analogy": true}, {"formula": "CaPd2Si2", "space_group": "I4/mmm", "share_of_atoms": 0.278, "formation_energy_eV_per_atom": -0.815, "structure_is_from": "the Materials Project"}], "energy_above_that_mixture_meV_per_atom": 55}, "notes_on_the_results": {"notes": ["The crystal lies 63 meV per atom above another structure of this formula, one built by analogy with a form of NaPd₃Si₂, in space group Imm2. That structure has a formation energy of −0.814 eV per atom and 16.7 Å³ per atom, and is listed with 12 atoms in its primitive cell. On its own mesh of k-points, that structure's gap is zero in r²SCAN.", "No lower state came from starting with parallel spins."]}, "run_times": {"relaxation_and_ground_state": ["The learned potential PET-MAD, first guess at the structure, which DFT may not use (6 atoms): 6 s on 4 vCPUs (AMD EPYC).", "r²SCAN single point, 5 runs (6 atoms): from 7 s (96 k-points, spin-polarised) to 11 s (1,053 k-points) on 4 vCPUs (Intel Xeon), summing to 45 s.", "r²SCAN relaxation (6 atoms, 490 k-points, 4 steps): 10 s on 4 vCPUs (Intel Xeon).", "r²SCAN relaxation (6 atoms, 1,053 k-points, 4 steps): 8 s on 16 vCPUs (Intel Xeon).", "r²SCAN single point with band energies (6 atoms, 539 k-points, bands at 190 k-points): 13 s on 4 vCPUs (Intel Xeon).", "Together these used 7.1 vCPU-minutes."]}}